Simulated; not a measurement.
{"formula": "NiN2Se2", "space_group": "C2/m", "property": "Bader charges", "method": {"name": "r²SCAN+rVV10, with Bader's analysis of the density", "program": "our DFT code", "known_error": "In our tests on over 100 crystals, our DFT code's and VASP's mean charges of an element differed by 0.01 e in the median, and by about 0.3 e at most, in perchlorates, where our DFT code's match a calculation with all the electrons."}, "notes": ["A Bader charge is not an oxidation state: in a salt it's usually smaller, and in an alloy it also counts how the atoms share the space.", "Our own script averages the atoms' charges, and gives any maximum of the density on a bond between two like atoms of a non-metal or metalloid to those atoms."], "caution": "The crystal's structure or ground state is in some doubt; see the notes after the results.", "values": {"mean_charges_e": {"Ni": 0.51, "N": -0.01, "Se": -0.24}, "mean_basin_volumes_Å3": {"Ni": 10.2, "N": 17.8, "Se": 26.9}}, "structure": {"cell": {"a": 6.052, "b": 3.483, "c": 9.513, "beta": 96.34}, "sites": [["Ni", "2a", 0, 0, 0], ["N", "4i", 0.0442, 0, 0.4528], ["Se", "4i", 0.3559, 0, 0.1322]], "relaxed_in": "r²SCAN+rVV10", "starting_structure": "a calculated one from the Alexandria database"}, "ground_state": {"method": "r²SCAN+rVV10", "program": "our DFT code", "energy_above_hull_meV_per_atom": 43, "magnetic_order": "none"}, "notes_on_the_results": {"notes": ["The remaining notes are on the crystal's structure and ground state.", "In r²SCAN+rVV10, a gap as narrow as this crystal's is often half the real one, or less."]}, "run_times": {"this_property": ["Our DFT code, r²SCAN+rVV10 single point with Bader charges (5 atoms, 432 k-points): 18 s on 4 vCPUs (AMD EPYC)."]}}